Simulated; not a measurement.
{"compound": "Ca2(C9H21N2O)2(hmds)2", "formula": "C30H78Ca2N6O2Si4", "g_per_mol": 747.5, "ligands_with_charges_guessed_from_their_bond_lengths": {"C9H21N2O": "CCC([O-])(CN(C)C)CN(C)C, bound by 2 N and 1 O to 2 metal atoms in the start", "hmds": "C[Si](C)(C)[N-][Si](C)(C)C, bound by 1 N in the start"}, "crystal": "This packing is hypothetical. The start is the measured structure of Sr2(C9H21N2O)2(hmds)2 (at 100 K, Park et al., 2021, doi:10.1021/acsomega.1c01624; COD 4518803), with its Sr replaced by Ca. A real crystal of the compound, if there is one, may pack or join in another way, which would probably make it less volatile. As it's used here, it's in Pbca and is made of molecules, with 4 C30H78Ca2N6O2Si4 in a primitive cell.", "method": "Plane-wave PAW DFT in VASP 6.6.1, at 520 eV, without spin–orbit coupling. rev-vdW-DF2 relaxed the crystal, with its cell and in its starting symmetry unless a mode at Γ proved clearly unstable, and the free molecule. r²SCAN-D4, r²SCAN+rVV10 and, in all but the dearest crystals, PBE0-D4 are single points on those structures. The compound is taken to stay this crystal and to evaporate whole: melting, other crystal forms, the loss of a ligand and decomposition weren't calculated, so a value doesn't show that it can be sublimed. Each molecule is in a cube that keeps it over 9 Å from its images, with a dipole correction. The crystal's k-mesh is 2×1×1 for its energies, in a primitive cell of 11.7×18.9×19.8 Å, and repeats over at least 10.5 Å for its relaxation. PBE0's exact exchange is cut off at 7 Å in both phases. No other size of molecule was tried in the vapour. Its vibrations weren't calculated, so it has no vapour pressure, and the crystal's stability is untested.", "known_errors": ["In a check against measurements, rev-vdW-DF2 met our marks for enthalpies and temperatures, but missed our mark for changes between like compounds. They're mostly halides, carbonyls, cyclopentadienyls and β-diketonates, with no amide or alkoxide. Some vibrations, single points and gases' shapes were redone after its first scores.", "On 69 measured crystals the enthalpy's mean error was 13% in rev-vdW-DF2, 13% in r²SCAN-D4, 19% in r²SCAN+rVV10 and 11% in PBE0-D4, with biases of +8%, +3%, +17% and +3%. Part of that is the measurements', as two of one compound differ by 13% on average, in the 39 that have several. In rev-vdW-DF2 the change between 92 like pairs was off by 14 kJ/mol (81% of its mean size), with the right sign in 40 of the 53 changes of 10 kJ/mol or more.", "On 29, the kelvins at which a measured pressure is reached were off by 8%, 12%, 8% and 12%, in that order of methods, and the pressures by a mean 1.0, 1.6, 1.0 and 1.7 powers of ten. For the 16 metal-organics, hypothetical packings included, log10 of the calculated pressure over the measured one averaged +1.2, +1.9, +0.1 and +2.4, and 9 M(acac)3's entropies of sublimation were 12 to 20% too high, which r²SCAN+rVV10's high enthalpies offset.", "Hypothetical packings were off by 24% in 25 enthalpies and 15% in 6 temperatures, in rev-vdW-DF2. The worst temperature, ZrBr4's, was off by -44%.", "A second DFT program, our DFT code, repeated 44 early crystals' static energies on the same structures. It differed by a mean 1.5% in r²SCAN+rVV10, but was always lower in rev-vdW-DF2: by 4 to 7% for compounds with carbon, and by up to 18% for halides.", "In small crystals, 680 eV (six tested) or finer grids (five) moved the static energies by 0.6% at most. Another 3 Å on the least vacuum and the mesh's least repeat (eleven) moved them by up to 0.3%, or 2% in SbI3. A larger cell for the vibrations moved six crystals' entropies by up to 1.6%, and their lowest optical modes by up to 7%, but in 39 whose first cell had forces of over 0.04 eV/Å it moved the entropy by up to 6%, and in 17 of those a low mode by 10 to 58%. ", "For a random 30 early molecules of over 35 atoms, a longer search of the gas's shapes, from another seed, gained at most 0.6 kJ/mol (0.3% of the static energy). "], "spin": {"net_unpaired_electrons": "0", "about": "No other spin of the crystal's own molecule was calculated. The monomer's spin was chosen separately."}, "sublimation": [{"change": "Ca2(C9H21N2O)2(hmds)2, crystal → Ca2(C9H21N2O)2(hmds)2, gas", "static_energy_kJ_per_mol": {"rev-vdW-DF2": 195.2, "r²SCAN-D4": 172.8, "r²SCAN+rVV10": 201.7, "PBE0-D4": 161.0, "range": "40.7 kJ/mol, 22% of their mean size"}, "enthalpy_at_298_K_kJ_per_mol_guessed_as_2RT_less": {"rev-vdW-DF2": 190.3, "r²SCAN-D4": 167.8, "r²SCAN+rVV10": 196.8, "PBE0-D4": 156.1, "range": "40.7 kJ/mol, 23% of their mean size"}}, {"change": "1/2 Ca2(C9H21N2O)2(hmds)2, crystal → CaC15H39N3OSi2 (the monomer), gas", "static_energy_kJ_per_mol": {"rev-vdW-DF2": 210.5, "r²SCAN-D4": 203.1, "r²SCAN+rVV10": 219.9, "PBE0-D4": 200.1, "range": "19.8 kJ/mol, 10% of their mean size"}, "enthalpy_at_298_K_kJ_per_mol_guessed_as_2RT_less": {"rev-vdW-DF2": 205.5, "r²SCAN-D4": 198.2, "r²SCAN+rVV10": 214.9, "PBE0-D4": 195.2, "range": "19.7 kJ/mol, 10% of their mean size"}}], "parts_of_the_first_static_energy_kJ_per_mol": {"parting_the_rigid_molecules_in_rev-vdW-DF2": 204.6, "their_relaxing_in_the_gas_in_rev-vdW-DF2": -9.3, "the_D4_term_of_r²SCAN-D4": 124.4, "the_D4_term_of_PBE0-D4": 187.5}, "in_rev-vdW-DF2": {"mean_bonds_Å": {"relaxed_crystal": {"Ca–N": 2.547, "Ca–O": 2.265, "Ca to Ca (bridged, and perhaps no bond)": 3.626}, "gas": {"Ca–N": 2.553, "Ca–O": 2.255, "Ca to Ca (bridged, and perhaps no bond)": 3.629}}, "crystal": {"density_g_per_cm3": 1.133, "short_contacts_between_molecules_Å": {"C···H": 2.78, "H···H": 2.25, "C···C": 3.45}, "space_group": "Pbca", "hall_symbol": "-P 2ac 2ab", "cell_Å_and_degrees": [11.698, 18.905, 19.821, 90.0, 90.0, 90.0], "fractional_sites": "Ca 0.6137 0.9710 0.4443; Si 0.5894 0.7970 0.3937; Si 0.8042 0.8741 0.3481; O 0.5385 0.9558 0.5490; N 0.6762 0.8693 0.3885; N 0.7756 0.9886 0.5347; N 0.4245 0.9547 0.6685; C 0.7269 0.8253 0.6450; C 0.6419 0.8565 0.5945; C 0.6102 0.9355 0.6024; C 0.8698 0.9371 0.5307; C 0.8221 0.0604 0.5258; C 0.3730 0.8850 0.6558; C 0.3847 0.9815 0.7339; C 0.7160 0.9850 0.6006; C 0.5506 0.9509 0.6713; C 0.6423 0.7238 0.4514; C 0.5632 0.7498 0.3104; C 0.4450 0.8245 0.4286; C 0.9189 0.8131 0.3831; C 0.8665 0.9680 0.3541; C 0.8005 0.8538 0.2542; H 0.7398 0.7684 0.6351; H 0.6963 0.8298 0.6974; H 0.8115 0.8508 0.6425; H 0.5620 0.8255 0.5963; H 0.6742 0.8496 0.5425; H 0.9304 0.9440 0.5734; H 0.9167 0.9448 0.4833; H 0.8371 0.8827 0.5314; H 0.8810 0.0756 0.5673; H 0.7523 0.0994 0.5245; H 0.8699 0.0634 0.4781; H 0.2791 0.8893 0.6589; H 0.4015 0.8451 0.6935; H 0.3966 0.8665 0.6051; H 0.4153 0.9477 0.7761; H 0.2908 0.9823 0.7349; H 0.4162 0.0358 0.7416; H 0.7782 0.9725 0.6413; H 0.6828 0.0384 0.6108; H 0.5767 0.9115 0.7102; H 0.5789 0.0032 0.6899; H 0.5855 0.6774 0.4464; H 0.6429 0.7392 0.5050; H 0.7296 0.7070 0.4379; H 0.4924 0.7114 0.3152; H 0.6403 0.7200 0.2953; H 0.5419 0.7863 0.2689; H 0.3931 0.7777 0.4420; H 0.3955 0.8551 0.3913; H 0.4540 0.8565 0.4751; H 0.0016 0.8210 0.3572; H 0.8941 0.7575 0.3755; H 0.9330 0.8206 0.4377; H 0.8205 0.0044 0.3881; H 0.8688 0.9939 0.3044; H 0.9557 0.9662 0.3721; H 0.7872 0.7970 0.2446; H 0.8826 0.8684 0.2304; H 0.7318 0.8829 0.2281"}, "gas": {"Ca2(C9H21N2O)2(hmds)2": {"search": "The learned potential OrbMol-v2 relaxed 64 shaken starts, with any groups turned, and no other isomer tried. DFT relaxed the shape that it has in the crystal's start, and the potential's lowest. The second ended lower, by 1.6 kJ/mol.", "ligand_atoms_at_bonding_distance": "Ca has 3 N and 2 O (×2)", "dipole_D": 0.0, "structure_Å": "Ca -0.434 -1.089 1.385; Ca 0.434 1.089 -1.385; Si -3.354 -2.748 0.542; Si 3.354 2.748 -0.542; Si -2.447 -3.045 3.394; Si 2.447 3.045 -3.394; O -0.859 0.919 0.458; O 0.859 -0.919 -0.458; N -2.287 -2.400 1.827; N 2.287 2.400 -1.827; N -0.354 0.833 3.278; N -1.172 3.162 -1.024; N 1.172 -3.162 1.024; N 0.354 -0.833 -3.278; C -3.624 2.642 2.454; C 3.624 -2.642 -2.454; C -2.878 1.650 1.558; C 2.878 -1.650 -1.558; C -1.394 1.961 1.226; C 1.394 -1.961 -1.226; C -1.361 0.736 4.349; C 0.980 0.800 3.905; C -2.444 2.721 -1.610; C -0.787 4.462 -1.592; C 2.444 -2.721 1.610; C 0.787 -4.462 1.592; C 1.361 -0.736 -4.349; C -0.980 -0.801 -3.905; C -0.508 2.091 2.498; C -1.242 3.306 0.446; C 1.242 -3.306 -0.446; C 0.508 -2.091 -2.498; C -3.225 -1.404 -0.795; C -5.187 -2.820 1.015; C -2.959 -4.389 -0.328; C 3.225 1.404 0.795; C 5.187 2.820 -1.015; C 2.959 4.389 0.328; C -3.825 -2.243 4.420; C -0.822 -2.806 4.390; C -2.788 -4.909 3.463; C 3.825 2.243 -4.420; C 0.822 2.806 -4.390; C 2.788 4.909 -3.463; H -4.646 2.283 2.651; H -3.715 3.634 1.985; H -3.134 2.785 3.429; H 4.646 -2.283 -2.651; H 3.715 -3.634 -1.985; H 3.134 -2.785 -3.429; H -3.419 1.560 0.603; H -2.911 0.634 1.992; H 3.419 -1.560 -0.603; H 2.911 -0.634 -1.992; H -2.372 0.689 3.932; H -1.297 1.609 5.033; H -1.190 -0.176 4.935; H 1.765 0.821 3.136; H 1.085 -0.120 4.501; H 1.138 1.665 4.584; H -3.290 3.383 -1.323; H -2.673 1.696 -1.287; H -2.359 2.737 -2.709; H -1.502 5.263 -1.305; H -0.766 4.395 -2.688; H 0.219 4.733 -1.241; H 2.359 -2.737 2.709; H 3.290 -3.383 1.323; H 2.673 -1.696 1.287; H -0.219 -4.733 1.241; H 1.502 -5.263 1.305; H 0.766 -4.395 2.688; H 1.297 -1.609 -5.033; H 1.190 0.176 -4.935; H 2.372 -0.689 -3.932; H -1.138 -1.665 -4.584; H -1.765 -0.821 -3.136; H -1.085 0.120 -4.501; H -0.841 2.916 3.166; H 0.494 2.360 2.128; H -2.052 4.019 0.713; H -0.293 3.787 0.742; H 2.052 -4.019 -0.713; H 0.293 -3.787 -0.742; H 0.841 -2.916 -3.166; H -0.494 -2.360 -2.128; H -3.672 -1.751 -1.743; H -2.178 -1.115 -0.996; H -3.755 -0.491 -0.483; H -5.817 -2.977 0.123; H -5.507 -1.879 1.492; H -5.402 -3.640 1.718; H -3.671 -4.598 -1.144; H -3.001 -5.236 0.378; H -1.947 -4.378 -0.768; H 2.178 1.115 0.996; H 3.755 0.491 0.483; H 3.672 1.751 1.743; H 5.817 2.977 -0.123; H 5.507 1.879 -1.492; H 5.402 3.640 -1.718; H 3.671 4.598 1.144; H 3.001 5.236 -0.378; H 1.947 4.378 0.768; H -3.835 -2.630 5.454; H -4.811 -2.452 3.976; H -3.715 -1.148 4.472; H -0.126 -2.055 3.975; H -0.263 -3.753 4.457; H -1.036 -2.493 5.426; H -2.820 -5.267 4.507; H -2.009 -5.484 2.936; H -3.756 -5.161 3.000; H 3.835 2.630 -5.454; H 4.811 2.452 -3.976; H 3.715 1.148 -4.472; H 0.126 2.055 -3.975; H 0.263 3.753 -4.457; H 1.036 2.493 -5.426; H 2.820 5.267 -4.507; H 2.009 5.484 -2.936; H 3.756 5.161 -3.000"}, "CaC15H39N3OSi2 (the monomer)": {"search": "The learned potential OrbMol-v2 relaxed 64 shaken starts, with its groups turned and its ligands swung about the metal. DFT relaxed the shape that it has in the crystal's start, and the potential's lowest. The second ended lower, by 41.1 kJ/mol.", "net_unpaired_electrons": 0, "ligand_atoms_at_bonding_distance": "Ca has 3 N and 1 O", "dipole_D": 6.4, "structure_Å": "Ca -0.450 -0.308 -0.081; Si 2.351 -1.241 -1.432; Si 2.303 -1.303 1.685; O -1.855 0.528 1.307; N -2.684 -0.329 -1.304; N 1.684 -1.080 0.114; N -0.495 2.148 -0.441; C -3.050 -1.751 -1.208; C -2.769 0.108 -2.704; C -3.076 2.719 2.750; C -3.531 0.510 -0.401; C -3.729 2.064 1.536; C -2.709 1.370 0.599; C 0.341 2.535 0.715; C 0.010 2.817 -1.646; C -1.917 2.495 -0.182; C 0.933 -0.919 -2.685; C 3.022 -2.956 -1.854; C 3.706 0.016 -1.841; C 0.845 -1.300 2.898; C 3.485 0.079 2.217; C 3.226 -2.937 1.922; H -4.096 -1.937 -1.528; H -2.387 -2.353 -1.852; H -2.950 -2.090 -0.166; H -2.081 -0.483 -3.326; H -3.797 -0.009 -3.108; H -2.486 1.166 -2.788; H -3.837 3.118 3.438; H -2.469 1.976 3.287; H -2.417 3.557 2.470; H -4.149 -0.163 0.214; H -4.222 1.129 -1.009; H -4.436 1.291 1.887; H -4.323 2.804 0.965; H 1.373 2.182 0.560; H 0.353 3.638 0.841; H -0.074 2.077 1.623; H 1.066 2.549 -1.801; H -0.565 2.500 -2.529; H -0.058 3.922 -1.563; H -1.952 3.451 0.377; H -2.403 2.688 -1.152; H 1.303 -1.015 -3.719; H 0.500 0.098 -2.620; H 0.115 -1.659 -2.587; H 3.345 -3.020 -2.907; H 2.260 -3.733 -1.683; H 3.891 -3.204 -1.223; H 4.047 -0.064 -2.887; H 4.583 -0.137 -1.192; H 3.356 1.048 -1.675; H 0.212 -0.396 2.827; H 1.199 -1.356 3.941; H 0.189 -2.174 2.736; H 4.352 0.139 1.539; H 3.869 -0.084 3.238; H 2.985 1.062 2.202; H 3.511 -3.088 2.976; H 4.151 -2.965 1.322; H 2.604 -3.793 1.613"}}}, "run_times": ["r²SCAN single point on a molecule, to choose its spin, in VASP (122 atoms): 176 s on 32 vCPUs (AMD EPYC).", "rev-vdW-DF2 relaxation of a crystal and its cell in VASP, 2 runs (488 atoms): 3,199 to 11,141 s each on 32 vCPUs (AMD EPYC).", "single points on a crystal, up to r²SCAN+rVV10, in VASP (488 atoms): 7,058 s on 32 vCPUs (AMD EPYC).", "single points on a crystal, up to PBE0, in VASP (488 atoms): 19,934 s on 32 vCPUs (AMD EPYC).", "rev-vdW-DF2 single point on a molecule in its crystal's shape, in VASP (122 atoms): 474 s on 32 vCPUs (Intel Xeon).", "a search of a molecule's shapes, with the learned potential OrbMol-v2, 3 runs (61 to 122 atoms): 373 to 1,486 s each on 8 vCPUs (AMD EPYC, Intel Xeon).", "rev-vdW-DF2 relaxation of a molecule in VASP, 2 runs (122 atoms): 1,206 to 3,595 s each on 32 vCPUs (AMD EPYC, Intel Xeon).", "single points on a molecule, up to r²SCAN+rVV10, in VASP (122 atoms): 1,346 s on 32 vCPUs (AMD EPYC).", "single points on a molecule, up to PBE0, in VASP (122 atoms): 4,767 s on 32 vCPUs (AMD EPYC).", "r²SCAN single point on a molecule, to choose its spin, in VASP (61 atoms): 74 s on 16 vCPUs (AMD EPYC).", "rev-vdW-DF2 relaxation of a molecule in VASP, 2 runs (61 atoms): 1,078 to 3,436 s each on 16 vCPUs (AMD EPYC, Intel Xeon).", "single points on a molecule, up to r²SCAN+rVV10, in VASP (61 atoms): 572 s on 16 vCPUs (AMD EPYC).", "single points on a molecule, up to PBE0, in VASP (61 atoms): 1,618 s on 16 vCPUs (AMD EPYC)."]}